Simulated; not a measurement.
{"material": "amorphous Sb₄₅Se₅₅", "family": "infrared chalcogenide glasses", "design": {"base": "Se", "second": "Sb", "second_percent": 45, "third": null, "third_percent": 0, "fourth": null, "fourth_percent": 0}, "nominal_atomic_percent": {"Sb": 45.0, "Se": 55.0}, "method": "One cell of this glass, which learned potentials quenched from the melt and DFT then relaxed. One cell's values scatter about the glass's. The melts were cooled under a load, which was chosen to bring six trial glasses near their measured densities. So fast a quench leaves more disorder than a real glass has, and the composition may really crystallise or unmix. VASP then calculated the cells in r²SCAN+rVV10 at one k-point, without spin. A cell counts as relaxed if no force is over 0.15 eV/Å. A learned potential proposes how the ions follow a strain or a field, and directions in which it slides are pinned. That can leave one cell's modulus a fifth too high. The moduli are Voigt's averages, an upper bound. Neighbours are counted within 0.4 Å of the sum of their covalent radii but not across four-membered rings, and their means are over the atoms. The mean bond length averages each kind of bond's median. The formation energy is from the elements' crystals and molecules, whose runs had their own cutoff and k-meshes, with no correction. The electrons' responses are plain r²SCAN's. The spectrum is of independent electrons on a finer mesh, with the empty bands raised by HSE06's shift. Tauc's line is fitted where α is 100,000 to 400,000 per cm. The index is at 1550 nm, from that spectrum alone. The index leaves out the defects' absorption, below the Tauc gap or under 0.25 eV in r²SCAN. A nearly gapless cell's index can be a fifth from the others'.", "check_against_measurements": {"summary": "Against measurements on chalcogenide films and glasses, this method's mean error, and its root-mean-square error in a change, were: density 3% low and 4% (32 cases, and 1 with no value); Young's modulus 14% low and 20% (32 cases); index 7% high and 11% (18 cases); dielectric constant κ 4% high and 24% (8 cases, and 2 with no value); Tauc gap 22% low and 29% (27 cases). Over amorphous materials of all sorts, they were 1% high and 2% for 50 bond lengths, and 1% high and 13% for 53 coordination numbers. Between like materials the Tauc gap did no better than predicting no change. There were too few cases to judge dielectric constant κ. No formation energy or thermal conductivity was compared.", "properties": {"density": {"bar": "met", "least_change_taken_as_resolved": "10%"}, "Young's modulus": {"bar": "missed, with an error in a change of 20%, against a bar of 13% and 44% for predicting no change", "least_change_taken_as_resolved": "22%"}, "refractive index": {"bar": "missed, with an error in a change of 11%, against a bar of 3.5% and 22% for predicting no change", "least_change_taken_as_resolved": "13%"}, "mean bond length": {"bar": "missed, with an error in a change of 2.7% among films, against a bar of 2% and 22% for predicting no change", "least_change_taken_as_resolved": "4%"}, "mean coordination number": {"bar": "missed, with an error in a change of 13% (15% among films), against a bar of 10% and 69% for predicting no change", "least_change_taken_as_resolved": "17%"}}, "failed": {"Tauc gap, between like materials": "an error in a change of 29%, against a bar of 9% and 24% for predicting no change"}}, "atoms_in_the_cell": {"Sb": 44, "Se": 54}, "density_g_per_cm3": 5.249, "youngs_modulus_gpa": 18.524, "mean_coordination": 2.531, "mean_bond_length_angstrom": 2.663, "formation_energy_ev_per_atom": -0.162, "static_dielectric_constant": 25.651, "refractive_index": 3.459, "tauc_gap_ev": 1.181, "bulk_modulus_gpa": 15.788, "shear_modulus_gpa": 7.1, "electronic_dielectric_constant": 11.213, "hse06_gap_between_levels_at_gamma_ev": 1.224, "failures": [], "structure_from_the_learned_potential": {"cubic_cell_side_angstrom": 14.439, "positions_angstrom": {"Sb": [[6.719, 8.113, 1.966], [2.945, 0.731, 12.922], [6.712, 7.685, 13.547], [0.188, 1.811, 10.505], [1.44, 13.38, 1.671], [5.317, 6.39, 9.033], [10.724, 13.887, 11.067], [0.568, 12.301, 11.766], [12.089, 11.737, 1.844], [5.175, 0.551, 0.388], [3.043, 7.65, 6.474], [3.746, 5.431, 11.978], [10.01, 12.553, 7.39], [6.456, 5.776, 4.581], [5.566, 1.169, 4.224], [4.776, 11.458, 7.297], [5.816, 11.951, 0.025], [7.614, 2.05, 1.681], [11.3, 9.115, 4.831], [0.412, 5.451, 4.002], [9.685, 6.541, 8.62], [9.336, 3.365, 3.694], [3.193, 9.957, 10.834], [4.818, 3.806, 7.81], [6.618, 2.268, 11.778], [6.333, 13.675, 10.151], [0.209, 6.888, 6.502], [12.577, 1.197, 7.215], [3.791, 10.482, 3.909], [14.252, 8.051, 11.321], [7.163, 4.695, 0.597], [12.169, 1.073, 3.393], [1.945, 2.099, 6.084], [13.594, 3.77, 13.645], [10.102, 6.421, 12.732], [0.28, 12.235, 5.099], [7.745, 11.919, 4.549], [9.777, 1.116, 14.409], [12.005, 5.489, 3.428], [10.743, 3.046, 10.507], [10.82, 9.908, 11.145], [2.336, 4.308, 1.391], [8.653, 11.439, 0.071], [0.396, 7.72, 2.224]], "Se": [[12.155, 12.342, 4.438], [7.507, 1.453, 9.453], [3.437, 7.904, 3.878], [0.694, 9.935, 12.916], [2.258, 3.631, 8.28], [12.236, 7.67, 1.954], [0.947, 6.17, 0.099], [12.684, 13.699, 9.428], [3.684, 1.398, 2.406], [13.483, 13.583, 0.663], [9.892, 1.0, 4.678], [0.902, 0.043, 3.946], [9.896, 9.962, 7.007], [0.587, 0.231, 7.344], [5.343, 4.778, 2.452], [6.265, 4.992, 11.147], [13.846, 9.176, 5.471], [5.361, 9.931, 9.232], [10.914, 6.624, 5.528], [7.557, 3.662, 5.577], [13.186, 3.222, 8.735], [6.128, 9.985, 5.472], [12.907, 1.473, 12.447], [9.107, 3.223, 12.685], [2.879, 12.549, 13.027], [13.095, 2.865, 5.078], [8.799, 6.064, 2.056], [11.559, 8.535, 13.232], [7.348, 7.088, 7.542], [6.796, 10.129, 12.641], [4.67, 9.962, 1.39], [7.57, 13.356, 6.713], [5.822, 13.122, 3.291], [2.004, 7.864, 9.807], [4.14, 7.516, 13.476], [1.751, 11.701, 9.529], [9.003, 12.267, 9.767], [4.106, 4.917, 5.543], [8.712, 9.764, 2.056], [4.243, 1.043, 10.668], [12.873, 9.388, 9.607], [0.62, 2.423, 0.942], [9.125, 4.034, 8.705], [7.281, 13.928, 12.569], [11.678, 11.986, 12.565], [2.509, 10.317, 6.592], [8.696, 7.502, 10.82], [4.084, 0.617, 6.377], [11.866, 5.337, 11.126], [0.844, 4.066, 11.663], [0.975, 11.024, 2.793], [4.084, 3.654, 13.84], [9.912, 13.195, 1.857], [11.365, 2.693, 1.35]]}}, "structure_relaxed_by_dft": {"cubic_cell_side_angstrom": 14.492, "positions_angstrom": {"Sb": [[6.289, 8.598, 1.847], [2.749, 0.92, 12.877], [6.948, 7.824, 13.635], [0.021, 1.684, 10.449], [1.495, 12.768, 1.958], [5.398, 6.521, 8.944], [10.645, 13.841, 11.194], [0.185, 12.046, 11.468], [12.06, 11.699, 2.31], [5.081, 0.385, 0.179], [3.152, 7.404, 6.434], [3.752, 5.575, 12.056], [10.052, 12.488, 7.558], [6.685, 6.032, 4.345], [5.575, 1.107, 4.161], [4.941, 11.491, 7.403], [5.129, 12.002, 13.957], [7.625, 2.131, 1.726], [11.521, 9.109, 5.188], [0.473, 5.52, 3.842], [9.808, 6.519, 8.677], [9.42, 3.392, 3.657], [3.368, 10.133, 10.935], [4.917, 3.926, 7.652], [6.441, 2.189, 11.628], [6.337, 13.688, 10.006], [0.294, 6.641, 6.487], [12.59, 1.365, 6.974], [3.544, 10.569, 4.194], [14.471, 8.106, 11.281], [7.194, 4.798, 0.685], [11.975, 0.788, 3.236], [2.012, 2.129, 6.116], [13.75, 3.64, 13.608], [10.316, 6.389, 12.811], [0.24, 12.373, 5.601], [7.822, 11.991, 4.572], [9.747, 1.294, 14.386], [12.113, 5.595, 3.318], [10.719, 3.005, 10.506], [10.953, 9.942, 11.252], [2.422, 4.072, 1.314], [7.95, 11.898, 0.07], [0.597, 7.732, 1.956]], "Se": [[12.183, 12.597, 4.86], [7.515, 1.429, 9.353], [3.424, 7.989, 3.892], [0.892, 9.902, 12.923], [2.395, 3.606, 8.319], [12.466, 7.801, 1.944], [1.156, 5.999, 14.447], [12.548, 13.718, 9.47], [3.663, 1.185, 2.322], [13.642, 13.198, 0.927], [9.875, 1.079, 4.814], [1.12, 14.246, 4.071], [9.957, 9.867, 7.212], [0.55, 0.318, 7.387], [5.261, 5.084, 2.376], [6.148, 5.019, 11.034], [13.946, 9.09, 6.187], [5.589, 10.052, 9.412], [11.019, 6.576, 5.525], [7.532, 3.836, 5.417], [13.176, 3.24, 8.734], [6.133, 10.081, 5.472], [12.875, 1.379, 12.472], [9.062, 3.27, 12.694], [2.025, 12.974, 13.265], [13.26, 2.803, 4.943], [8.668, 6.229, 2.363], [11.869, 8.475, 13.201], [7.531, 7.18, 7.567], [7.913, 10.087, 12.695], [4.285, 10.264, 1.266], [7.601, 13.317, 6.855], [5.94, 13.166, 3.251], [2.207, 8.051, 9.788], [4.377, 7.813, 13.247], [2.065, 11.992, 9.629], [8.964, 12.178, 9.912], [4.055, 4.993, 5.433], [8.275, 10.234, 2.08], [4.202, 0.957, 10.576], [13.229, 9.861, 9.804], [0.767, 2.157, 0.706], [9.127, 4.036, 8.712], [7.188, 14.048, 12.468], [11.465, 11.976, 12.83], [2.655, 10.29, 6.718], [8.797, 7.359, 10.93], [4.123, 0.601, 6.36], [11.954, 5.253, 11.126], [0.873, 3.926, 11.576], [0.733, 10.707, 3.454], [4.309, 3.768, 13.872], [10.178, 13.412, 2.023], [11.467, 2.674, 1.322]]}}, "run_times": ["melt and quench on a learned NEP in LAMMPS, and an anneal on PET-MAD-S 1.6, 6 runs (98 to 102 atoms): 977 to 1,271 s each on 4 vCPUs (AMD EPYC).", "r²SCAN+rVV10 relaxation in VASP, 6 runs (98 to 102 atoms): 710 to 2,126 s each on 16 vCPUs (AMD EPYC, Intel Xeon).", "r²SCAN response to a field in VASP, 4 runs (98 to 102 atoms): 1,260 to 3,046 s each on 16 vCPUs (AMD EPYC, Intel Xeon).", "r²SCAN+rVV10 force constants in VASP, 4 runs (98 to 102 atoms): 444 to 762 s each on 16 vCPUs (AMD EPYC, Intel Xeon).", "r²SCAN+rVV10 elastic constants in VASP, 6 runs (98 to 102 atoms): 619 to 2,160 s each on 16 vCPUs (AMD EPYC, Intel Xeon).", "HSE06 levels in VASP, 4 runs (98 to 102 atoms): 170 to 281 s each on 16 vCPUs (AMD EPYC).", "r²SCAN optical spectrum in VASP, 4 runs (98 to 102 atoms): 581 to 707 s each on 16 vCPUs (AMD EPYC)."]}